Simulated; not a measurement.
{"formula": "ZnGaAlTe2Se2", "space_group": "P1", "property": "Seebeck coefficient against doping and temperature", "of": {"carriers": "holes"}, "method": {"name": "Boltzmann equation at a constant relaxation time, on HSE06's bands with spin–orbit coupling, as our own script fitted them to its levels and r²SCAN's", "program": "The DFT code and BoltzTraP2 26.3.1", "known_error": "In our only tests with gaps over 1 eV in r²SCAN, on three oxides and TiCoSb, whose gaps reach 2.2 eV, it fell short of all 14 measured coefficients, typically by a third."}, "notes": ["BoltzTraP2 interpolated the bands from 630 k-points that symmetry leaves distinct, and misses further points near the edges by about 1 meV.", "Each mass is that of one parabolic band with as many holes and the same conductivity or Seebeck coefficient.", "The values without an axis are for grains of all orientations side by side. In so low a symmetry the axes are the conductivity's principal ones, which are found anew at each doping and temperature.", "While one sign of carrier conducts, the coefficient depends on how the relaxation time changes with energy, and not on its length. The second set of values has scattering in proportion to the density of states, which in doped crystals missed measurements by more, nearly always falling short, and sometimes had the wrong sign.", "Doping only moves the Fermi level in the static crystal's bands, which is crude at 10²¹ per cm³. Phonon drag and polarons are left out, and whether the crystal can be so doped or so heated isn't calculated.", "The remaining notes are on the crystal's structure and ground state.", "The gap in r²SCAN+rVV10 is typically 20 to 30% too narrow, by our tests.", "With spin–orbit coupling a gap in r²SCAN+rVV10 is usually too narrow, so it needn't be nearer the real one than the gap without."], "values": {"net_doping_per_cm3": [1e+18, 1e+19, 1e+20, 1e+21], "seebeck_coefficient_microvolt_per_K": {"300 K": [443, 253, 105, 49], "600 K": [565, 370, 194, 91], "900 K": [647, 450, 263, 122]}, "seebeck_coefficient_with_scattering_by_density_of_states_microvolt_per_K": {"300 K": [362, 176, 44, 2], "600 K": [472, 277, 104, 12], "900 K": [542, 345, 160, 31]}, "seebeck_coefficient_by_axis_microvolt_per_K": {"best conducting": {"300 K": [442, 251, 100, 38], "600 K": [555, 359, 181, 77], "900 K": [630, 433, 246, 110]}, "second": {"300 K": [444, 256, 117, 56], "600 K": [585, 390, 216, 99], "900 K": [669, 472, 284, 128]}, "third": {"300 K": [450, 262, 126, 78], "600 K": [618, 423, 254, 130], "900 K": [717, 519, 331, 160]}}, "conductivity_over_relaxation_time_1e18_per_ohm_m_s": {"300 K": [0.061, 0.59, 4.8, 30], "600 K": [0.047, 0.46, 4.1, 28], "900 K": [0.037, 0.37, 3.5, 26]}, "conductivity_over_relaxation_time_by_axis_1e18_per_ohm_m_s": {"best conducting": {"300 K": [0.14, 1.3, 11, 52], "600 K": [0.1, 0.99, 8.7, 49], "900 K": [0.075, 0.74, 6.9, 45]}, "second": {"300 K": [0.035, 0.34, 2.9, 25], "600 K": [0.029, 0.29, 2.7, 23], "900 K": [0.026, 0.26, 2.5, 21]}, "third": {"300 K": [0.01, 0.099, 0.87, 12], "600 K": [0.0096, 0.096, 0.96, 12], "900 K": [0.01, 0.1, 1.0, 12]}}, "fermi_level_below_the_valence_band_top_eV": {"300 K": [-0.07, 0.0, 0.09, 0.3], "600 K": [-0.2, -0.08, 0.06, 0.28], "900 K": [-0.38, -0.2, -0.01, 0.25]}, "conductivity_mass_in_electron_masses": {"300 K": [0.46, 0.47, 0.59, 0.95], "600 K": [0.61, 0.61, 0.69, 1.0], "900 K": [0.76, 0.77, 0.81, 1.1]}, "seebeck_mass_in_electron_masses": {"300 K": [0.67, 0.7, 0.82, 1.6], "600 K": [0.87, 0.88, 0.98, 1.6], "900 K": [1.1, 1.1, 1.2, 1.5]}, "highest_power_factor_over_relaxation_time_1e10_W_per_m_K2_s": {"300 K": 7.0, "600 K": 23, "900 K": 39}, "doping_at_that_power_factor_per_cm3": {"300 K": 1e+21, "600 K": 1e+21, "900 K": 9e+20}, "seebeck_coefficient_at_that_power_factor_microvolt_per_K": {"300 K": 49, "600 K": 91, "900 K": 128}, "with_a_coefficient_of_at_least_100_microvolt_per_K": {"highest_power_factor_over_relaxation_time_1e10_W_per_m_K2_s": {"300 K": 5.3, "600 K": 22}, "doping_at_that_power_factor_per_cm3": {"300 K": 7e+19, "600 K": 7e+20}, "seebeck_coefficient_at_that_power_factor_microvolt_per_K": {"300 K": 122, "600 K": 100}}, "gap_of_these_bands_eV": 2.23}, "structure": {"cell": {"a": 5.723, "b": 5.797, "c": 6.937, "alpha": 113.61, "beta": 113.95, "gamma": 90.07}, "sites": [["Zn", "1a", 0, 0, 0], ["Ga", "1a", 0.2709, 0.7668, 0.4972], ["Al", "1a", 0.4984, 0.5383, 0.9952], ["Te", "1a", 0.1018, 0.1502, 0.7266], ["Te", "1a", 0.8674, 0.3909, 0.2687], ["Se", "1a", 0.3927, 0.8989, 0.2526], ["Se", "1a", 0.6297, 0.6305, 0.741]], "relaxed_in": "r²SCAN+rVV10", "starting_structure": "a calculated one from the Open Quantum Materials Database"}, "ground_state": {"method": "r²SCAN+rVV10", "program": "dft", "energy_above_hull_meV_per_atom": 45, "magnetic_order": "none"}, "notes_on_the_results": {"notes": ["The bands are r²SCAN's, corrected by a fit to HSE06's own levels at 46 k-points. Near the edges the fit misses a point that is left out of it by about 6 meV, on average.", "The bands have a gap of 2.23 eV, against a gap of 1.78 eV in r²SCAN with spin–orbit coupling.", "Within 0.3 eV of their top, the valence bands have maxima at Γ (one valley) and at Γ (one valley, 0.22 eV lower).", "The highest power factor is sought among the dopings of 10¹⁷ to 10²¹ per cm³ that give the coefficient the carriers' own sign, and leave the Fermi level within 0.5 eV of the gap. At 300 and 600 K it is still rising at one of those limits. At 300 and 600 K its coefficient is under 100 μV/K in size, so the carriers' own conduction of heat would leave a poor thermoelectric."]}, "run_times": {"this_property": ["r²SCAN single point, 2 runs (7 atoms): 14 s (4×4×4 k-mesh) and 36 s (240 k-points) on 4 vCPUs (AMD EPYC).", "r²SCAN single point with band energies (7 atoms, 4×4×4 k-mesh, bands at 196 k-points): 12 s on 16 vCPUs (AMD EPYC).", "r²SCAN single point with band energies (7 atoms, 4×4×4 k-mesh, bands at 44 k-points): 18 s on 4 vCPUs (AMD EPYC).", "r²SCAN+SOC single point with band energies, 9 runs (7 atoms, 4×4×4 k-mesh): from 17 s (bands at 87 k-points) to 69 s (bands at 66 k-points) on 16 vCPUs, summing to 5.6 min.", "Gaussian-process model of a hybrid's correction to the bands, 3 runs: 2 to 3 s each on 4 vCPUs (AMD EPYC), summing to 7 s.", "HSE06+SOC single point with band energies, 2 runs (7 atoms, 3×3×3 k-mesh, light settings): 2.8 min (bands at 14 k-points) and 3.1 min (bands at 18 k-points) on 16 vCPUs (Intel Xeon).", "BoltzTraP2, band interpolation and Boltzmann transport (7 atoms, 16 bands, 630 irreducible k-points): 15 s on 4 vCPUs (AMD EPYC).", "BoltzTraP2, band interpolation and search for valleys (7 atoms, 16 bands, 630 irreducible k-points): 10 s on 4 vCPUs (AMD EPYC).", "Together these used 3.2 vCPU-hours."]}}